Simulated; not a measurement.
{"material": "ScAg₄ on 4H-SiC(000-1)", "family": "contacts to silicon carbide", "design": {"semiconductor": "4H-SiC", "face": "(000-1)", "contact": "ScAg4"}, "name": "ScAg₄ on 4H-SiC(000-1)", "semiconductor": "4H-SiC", "semiconductor_face": "(000-1)", "contact": "ScAg4", "contact_structure": "relaxed from COD 2105374", "contact_space_group": "I4/m", "spin": "none, so any magnetic order is left out", "terminating_element": null, "segregated_element": null, "method": "Periodic cells of alternating semiconductor and contact, each with two interfaces and its own orientation of the contact, which takes the strain. The learned potential PET-MAD chose each cell's endings and arrangement. Our DFT code then relaxed all but the semiconductor's middle in r²SCAN (PAW, 480 eV). A barrier joins r²SCAN's Fermi level to the bulk's HSE06 band edges through the electrostatic potential in that middle, with spin–orbit coupling in the valence edge. It is the named face's, and the interface energy is the mean of that face's and the opposite one's. The interface energy is against the bulk semiconductor and the strained contact, whose strain energy is the learned potential's, at the chemical potentials given, which are in the middle of any range that is left free, and against the pure element for any added atoms. That with no reservoir has each cell at the potentials that favour it least, of those that the two crystals allow. A relaxation has settled once its forces are under 0.12 eV/Å and the next step promises under 0.03 eV, or once they are under 0.35 eV/Å and two steps have gained under 0.03 eV.", "check_against_measurements": {"summary": "This method failed its comparison with measurements on such contacts. Against 8 published barriers of cleanly laid or reacted contacts on bare 6H-SiC, it was 0.39 eV off (root mean square), and 0.18 eV too high on average. Seven more, on oxygen-covered 3C-SiC, were 0.71 eV too low. Over all 15, the difference between two contacts was 0.51 eV off, which is worse than the 0.41 eV of predicting none, and had the right sign in only 12 of 23 pairs that differ by 0.2 eV or more. Most compounds, and interface energies, are unchecked. The calculated gaps are 0.11 to 0.14 eV under the measured ones in Hara's thesis (Kyoto University). So these values are this method's, and aren't known to be a real contact's.", "properties": {}}, "notes": ["on this polar face the barrier is rough, as the potential's slope in the semiconductor's middle is followed in a straight line to the face", "every interface is clean and at 0 K; the search lets the outer 3 to 4 Å of each crystal mix, which for a reactive metal can take up most or all of the contact, as that may be only 11 Å thick", "the search is short and can miss the lowest arrangement, and the barriers have no image lowering or band bending", "the k-mesh is shifted to leave out the zone's centre, so states at a band's very edge aren't sampled; a negative barrier means that the Fermi level lies in the band, and its size is rough", "VASP supplied the band edges' small steps from the k-mesh to the true extrema, and the spin–orbit shift", "the search could add or remove outer atoms, so the element that meets the contact needn't be the one that usually ends this face"], "electron_barrier_eV": 1.57, "hole_barrier_eV": 1.56, "hse06_band_gap_eV": 3.14, "interface_energy_J_per_m2": 1.49, "interface_energy_with_no_reservoir_J_per_m2": 1.76, "values_are": "means over the cells", "cells_without_a_result": 0, "barrier_standard_error_eV": 0.36, "barrier_standard_error_is": "from these cells' scatter", "chemical_potentials_against_the_elements_eV": {"Si": -0.36, "C": -0.36, "Sc": -0.49, "Ag": -0.12}, "cells": [{"contact_face": "(121)", "contact_strains_percent": [6.0, 4.1], "area_angstrom2": 41.0, "formula": "C45Ag22Sc8Si45", "electron_barrier_eV": 1.26, "hole_barrier_eV": 1.87, "interface_energy_J_per_m2": 1.29, "rough_electron_barrier_at_the_opposite_face_eV": 1.15, "k_mesh": [6, 4, 1], "largest_force_eV_per_angstrom": 0.09, "relaxation_settled": true, "thickest_mixed_layer_angstrom": 0.0, "contact_atoms": 30, "contact_atoms_over_3.6_angstrom_from_the_semiconductors": 20, "structure_from_the_learned_potential": {"lattice_angstrom": [[4.614, 2.664, 0.0], [-6.152, 5.327, 0.0], [-3.199, 0.089, 36.545]], "species": ["Sc", "Ag", "Ag", "Ag", "Ag", "Ag", "Ag", "Sc", "Ag", "Sc", "Si", "Si", "Si", "Si", "Si", "C", "C", "C", "C", "C", "Si", "Si", "Si", "Si", "Si", "C", "C", "C", "C", "C", "Si", "Si", "Si", "Si", "Si", "C", "C", "C", "C", "C", "Si", "Si", "Si", "Si", "Si", "C", "C", "C", "C", "C", "Si", "Si", "Si", "Si", "Si", "C", "C", "C", "C", "C", "Si", "Si", "Si", "Si", "Si", "C", "C", "C", "C", "C", "Si", "Si", "Si", "Si", "Si", "C", "C", "C", "C", "C", "Si", "Si", "Si", "Si", "Si", "C", "C", "C", "C", "C", "Si", "Si", "Si", "Si", "Si", "C", "C", "C", "C", "C", "Sc", "Sc", "Ag", "Ag", "Ag", "Ag", "Ag", "Ag", "Ag", "Sc", "Ag", "Sc", "Ag", "Ag", "Ag", "Ag", "Sc", "Ag", "Ag", "Ag"], "cartesian_positions_angstrom": [[-5.902, 5.278, -15.129], [-2.879, 5.324, -15.045], [-1.342, 2.602, -14.978], [1.712, 2.637, -14.99], [0.188, 5.274, -14.976], [-4.53, 6.221, -12.686], [-1.439, 6.259, -12.685], [-3.037, 3.647, -12.624], [0.081, 3.533, -12.629], [3.123, 3.533, -12.552], [-1.515, 2.685, -10.429], [-0.032, 5.298, -10.413], [-3.072, 5.403, -10.404], [1.491, 2.65, -10.401], [-6.086, 5.291, -10.383], [3.085, 3.538, -9.853], [-3.088, 3.572, -9.855], [-0.006, 3.554, -9.717], [-1.525, 6.21, -9.713], [1.541, 0.901, -9.712], [-3.079, 3.562, -7.904], [3.08, 3.55, -7.904], [-0.004, 3.554, -7.848], [-4.613, 6.221, -7.841], [-1.535, 6.217, -7.841], [1.545, 4.448, -7.28], [-0.009, 1.774, -7.253], [-1.548, 4.437, -7.252], [3.077, 1.789, -7.25], [-4.606, 4.439, -7.25], [-0.004, 1.774, -5.351], [-4.608, 4.438, -5.35], [-3.074, 7.112, -5.349], [1.542, 4.444, -5.362], [-1.543, 4.438, -5.351], [1.539, 0.889, -4.726], [-3.075, 3.55, -4.722], [-1.537, 6.216, -4.726], [3.073, 3.556, -4.722], [0.002, 3.554, -4.732], [1.538, 0.888, -2.832], [-3.076, 3.552, -2.832], [-1.538, 6.215, -2.832], [3.076, 3.552, -2.832], [0.0, 3.552, -2.832], [-3.076, 5.327, -2.209], [-1.538, 2.664, -2.209], [0.0, 5.327, -2.209], [0.0, 0.0, -2.209], [1.538, 2.664, -2.209], [-3.076, 5.327, -0.315], [-1.538, 2.664, -0.315], [0.0, 5.327, -0.315], [0.0, 0.0, -0.315], [1.538, 2.664, -0.315], [1.538, 0.888, 0.315], [-3.076, 3.552, 0.315], [-1.538, 6.215, 0.315], [3.076, 3.552, 0.315], [0.0, 3.552, 0.315], [1.538, 0.888, 2.203], [-3.076, 3.552, 2.203], [-1.538, 6.215, 2.203], [3.076, 3.552, 2.203], [0.0, 3.552, 2.203], [0.0, 1.776, 2.826], [-4.614, 4.44, 2.826], [-3.076, 7.103, 2.826], [1.538, 4.44, 2.826], [-1.538, 4.44, 2.826], [-0.001, 1.775, 4.722], [-4.612, 4.438, 4.72], [-3.075, 7.105, 4.72], [1.536, 4.439, 4.724], [-1.538, 4.438, 4.722], [1.54, 0.886, 5.352], [-3.077, 3.552, 5.357], [-1.538, 6.216, 5.352], [3.075, 3.551, 5.357], [-0.002, 3.549, 5.358], [-4.606, 6.215, 7.232], [-1.532, 6.218, 7.233], [-3.075, 3.544, 7.245], [3.072, 3.553, 7.245], [-0.014, 3.542, 7.246], [-0.009, 5.328, 7.858], [1.536, 2.652, 7.858], [0.011, 0.003, 7.859], [-3.066, 5.331, 7.862], [-1.552, 2.654, 7.877], [0.023, 0.049, 9.747], [1.502, 2.672, 9.751], [-3.018, 5.314, 9.752], [-0.009, 5.291, 9.754], [-1.568, 2.643, 9.802], [-0.03, 3.532, 10.344], [3.06, 3.519, 10.389], [-3.11, 3.546, 10.398], [-1.517, 6.262, 10.45], [-4.562, 6.206, 10.454], [3.055, 1.888, 11.958], [-4.52, 4.362, 11.985], [0.033, 1.868, 12.392], [-1.402, 4.404, 12.394], [1.613, 4.489, 12.415], [-6.086, 5.342, 14.483], [-2.999, 5.385, 14.478], [1.678, 2.681, 14.584], [0.091, 5.464, 14.59], [-1.438, 2.698, 14.717], [-1.46, 6.238, 16.856], [-4.524, 6.246, 16.874], [-3.029, 3.659, 16.917], [0.166, 3.613, 16.9], [3.199, 3.546, 16.918], [1.635, 4.525, 19.187], [-1.432, 4.491, 19.222], [0.046, 1.844, 19.186], [3.217, 1.768, 19.194], [-4.526, 4.504, 19.236]]}, "structure_relaxed_in_r2scan": {"lattice_angstrom": [[4.614, 2.664, 0.0], [-6.152, 5.327, 0.0], [-3.162, 0.109, 36.576]], "species": ["Sc", "Ag", "Ag", "Ag", "Ag", "Ag", "Ag", "Sc", "Ag", "Sc", "Si", "Si", "Si", "Si", "Si", "C", "C", "C", "C", "C", "Si", "Si", "Si", "Si", "Si", "C", "C", "C", "C", "C", "Si", "Si", "Si", "Si", "Si", "C", "C", "C", "C", "C", "Si", "Si", "Si", "Si", "Si", "C", "C", "C", "C", "C", "Si", "Si", "Si", "Si", "Si", "C", "C", "C", "C", "C", "Si", "Si", "Si", "Si", "Si", "C", "C", "C", "C", "C", "Si", "Si", "Si", "Si", "Si", "C", "C", "C", "C", "C", "Si", "Si", "Si", "Si", "Si", "C", "C", "C", "C", "C", "Si", "Si", "Si", "Si", "Si", "C", "C", "C", "C", "C", "Sc", "Sc", "Ag", "Ag", "Ag", "Ag", "Ag", "Ag", "Ag", "Sc", "Ag", "Sc", "Ag", "Ag", "Ag", "Ag", "Sc", "Ag", "Ag", "Ag"], "cartesian_positions_angstrom": [[-5.969, 5.33, -15.204], [-2.926, 5.342, -15.04], [-1.368, 2.6, -14.952], [1.684, 2.672, -14.987], [0.133, 5.324, -14.999], [-4.559, 6.189, -12.73], [-1.456, 6.271, -12.723], [-3.054, 3.637, -12.617], [0.083, 3.551, -12.68], [3.119, 3.463, -12.5], [-1.518, 2.678, -10.424], [-0.016, 5.295, -10.427], [-3.061, 5.402, -10.409], [1.494, 2.652, -10.408], [-6.072, 5.291, -10.382], [3.093, 3.532, -9.842], [-3.078, 3.571, -9.838], [-0.005, 3.549, -9.718], [-1.512, 6.208, -9.71], [1.552, 0.9, -9.707], [-3.074, 3.558, -7.904], [3.086, 3.544, -7.906], [-0.002, 3.549, -7.854], [-4.606, 6.217, -7.842], [-1.527, 6.212, -7.844], [1.55, 4.442, -7.276], [-0.003, 1.771, -7.247], [-1.542, 4.434, -7.244], [3.084, 1.783, -7.244], [-4.6, 4.436, -7.241], [-0.003, 1.774, -5.352], [-4.606, 4.436, -5.348], [-3.073, 7.109, -5.349], [1.545, 4.442, -5.363], [-1.54, 4.436, -5.35], [1.54, 0.888, -4.723], [-3.073, 3.548, -4.719], [-1.536, 6.215, -4.722], [3.076, 3.553, -4.72], [0.005, 3.553, -4.728], [1.538, 0.888, -2.832], [-3.076, 3.552, -2.832], [-1.538, 6.215, -2.832], [3.076, 3.552, -2.832], [0.0, 3.552, -2.832], [-3.076, 5.327, -2.209], [-1.538, 2.664, -2.209], [0.0, 5.327, -2.209], [0.0, 0.0, -2.209], [1.538, 2.664, -2.209], [-3.076, 5.327, -0.315], [-1.538, 2.664, -0.315], [0.0, 5.327, -0.315], [0.0, 0.0, -0.315], [1.538, 2.664, -0.315], [1.538, 0.888, 0.315], [-3.076, 3.552, 0.315], [-1.538, 6.215, 0.315], [3.076, 3.552, 0.315], [0.0, 3.552, 0.315], [1.538, 0.888, 2.203], [-3.076, 3.552, 2.203], [-1.538, 6.215, 2.203], [3.076, 3.552, 2.203], [0.0, 3.552, 2.203], [0.0, 1.776, 2.826], [-4.614, 4.44, 2.826], [-3.076, 7.103, 2.826], [1.538, 4.44, 2.826], [-1.538, 4.44, 2.826], [-0.002, 1.772, 4.721], [-4.614, 4.435, 4.718], [-3.076, 7.101, 4.718], [1.535, 4.436, 4.724], [-1.54, 4.434, 4.721], [1.539, 0.882, 5.347], [-3.078, 3.549, 5.355], [-1.54, 6.212, 5.348], [3.074, 3.546, 5.354], [-0.003, 3.546, 5.357], [-4.607, 6.21, 7.23], [-1.532, 6.211, 7.232], [-3.078, 3.537, 7.246], [3.068, 3.548, 7.245], [-0.017, 3.536, 7.25], [-0.011, 5.323, 7.862], [1.534, 2.643, 7.855], [0.01, -0.004, 7.854], [-3.068, 5.326, 7.862], [-1.555, 2.648, 7.876], [0.02, 0.033, 9.737], [1.496, 2.666, 9.748], [-3.029, 5.308, 9.75], [-0.01, 5.278, 9.76], [-1.563, 2.638, 9.799], [-0.03, 3.521, 10.352], [3.061, 3.51, 10.375], [-3.108, 3.54, 10.402], [-1.523, 6.253, 10.448], [-4.57, 6.194, 10.452], [3.039, 1.918, 11.944], [-4.521, 4.346, 11.996], [0.059, 1.897, 12.458], [-1.391, 4.432, 12.441], [1.649, 4.524, 12.472], [-6.08, 5.339, 14.488], [-3.004, 5.42, 14.492], [1.709, 2.74, 14.622], [0.107, 5.473, 14.633], [-1.415, 2.733, 14.769], [-1.451, 6.257, 16.88], [-4.522, 6.279, 16.907], [-3.035, 3.707, 16.938], [0.196, 3.642, 16.939], [3.215, 3.57, 16.942], [1.628, 4.596, 19.201], [-1.424, 4.534, 19.263], [0.009, 1.865, 19.204], [3.247, 1.789, 19.205], [-4.527, 4.545, 19.266]]}}, {"contact_face": "(100)", "contact_strains_percent": [6.7, 0.0], "area_angstrom2": 57.4, "formula": "C63Ag35Sc12Si63", "electron_barrier_eV": 1.16, "hole_barrier_eV": 1.97, "interface_energy_J_per_m2": 1.57, "rough_electron_barrier_at_the_opposite_face_eV": 1.31, "k_mesh": [4, 4, 1], "largest_force_eV_per_angstrom": 0.077, "relaxation_settled": true, "thickest_mixed_layer_angstrom": 0.0, "contact_atoms": 47, "contact_atoms_over_3.6_angstrom_from_the_semiconductors": 32, "structure_from_the_learned_potential": {"lattice_angstrom": [[6.152, 5.327, 0.0], [-7.689, 2.664, 0.0], [0.247, 0.176, 38.263]], "species": ["Ag", "Ag", "Ag", "Ag", "Ag", "Ag", "Ag", "Ag", "Ag", "Sc", "Sc", "Si", "Si", "Si", "Si", "Si", "Si", "Si", "C", "C", "C", "C", "C", "C", "C", "Si", "Si", "Si", "Si", "Si", "Si", "Si", "C", "C", "C", "C", "C", "C", "C", "Si", "Si", "Si", "Si", "Si", "Si", "Si", "C", "C", "C", "C", "C", "C", "C", "Si", "Si", "Si", "Si", "Si", "Si", "Si", "C", "C", "C", "C", "C", "C", "C", "Si", "Si", "Si", "Si", "Si", "Si", "Si", "C", "C", "C", "C", "C", "C", "C", "Si", "Si", "Si", "Si", "Si", "Si", "Si", "C", "C", "C", "C", "C", "C", "C", "Si", "Si", "Si", "Si", "Si", "Si", "Si", "C", "C", "C", "C", "C", "C", "C", "Si", "Si", "Si", "Si", "Si", "Si", "Si", "C", "C", "C", "C", "C", "C", "C", "Si", "Si", "Si", "Si", "Si", "Si", "Si", "C", "C", "C", "C", "C", "C", "C", "Sc", "Sc", "Sc", "Sc", "Ag", "Ag", "Ag", "Ag", "Ag", "Ag", "Ag", "Ag", "Ag", "Ag", "Sc", "Sc", "Ag", "Ag", "Ag", "Ag", "Ag", "Ag", "Ag", "Ag", "Sc", "Sc", "Ag", "Ag", "Ag", "Ag", "Ag", "Ag", "Ag", "Ag", "Sc", "Sc"], "cartesian_positions_angstrom": [[-0.401, 1.18, -15.132], [-4.276, 2.352, -15.004], [-1.723, 3.716, -14.68], [2.221, 2.259, -14.515], [1.252, 6.102, -12.766], [-1.986, 1.285, -12.82], [-6.726, 3.035, -12.808], [-1.64, 5.783, -12.7], [3.25, 3.951, -12.626], [0.203, 3.334, -12.677], [-3.569, 3.704, -12.56], [-1.569, 2.63, -10.468], [0.006, 5.35, -10.435], [-3.056, 5.39, -10.387], [1.606, 2.619, -10.402], [0.023, 0.037, -10.393], [3.066, 5.34, -10.377], [-4.683, 2.635, -10.376], [0.004, 3.538, -9.878], [-3.092, 3.564, -9.837], [-1.54, 0.885, -9.763], [-1.513, 6.245, -9.755], [1.532, 6.202, -9.735], [3.086, 3.571, -9.728], [-6.156, 3.554, -9.685], [0.001, 3.548, -7.919], [-3.084, 3.557, -7.905], [-1.53, 6.229, -7.865], [-1.538, 0.89, -7.868], [1.533, 6.212, -7.852], [3.08, 3.559, -7.847], [-6.153, 3.554, -7.828], [-1.536, 4.437, -7.289], [-3.077, 1.785, -7.266], [1.526, 4.433, -7.258], [-0.007, 1.789, -7.256], [-4.605, 4.443, -7.248], [4.618, 4.447, -7.244], [0.002, 7.104, -7.232], [-0.003, 1.785, -5.352], [1.533, 4.437, -5.352], [-4.607, 4.441, -5.348], [4.616, 4.442, -5.347], [-3.075, 1.78, -5.356], [-1.537, 4.436, -5.366], [0.0, 7.102, -5.341], [-6.152, 3.556, -4.724], [3.076, 3.554, -4.724], [-3.072, 3.552, -4.725], [-1.538, 6.21, -4.725], [-1.537, 0.891, -4.724], [-0.003, 3.555, -4.723], [1.541, 6.214, -4.724], [-6.152, 3.552, -2.832], [3.076, 3.552, -2.832], [-3.076, 3.552, -2.832], [-1.538, 6.215, -2.832], [-1.538, 0.888, -2.832], [0.0, 3.552, -2.832], [1.538, 6.215, -2.832], [-4.614, 2.664, -2.209], [-3.076, 5.327, -2.209], [-1.538, 2.664, -2.209], [0.0, 5.327, -2.209], [0.0, 0.0, -2.209], [1.538, 2.664, -2.209], [3.076, 5.327, -2.209], [-4.614, 2.664, -0.315], [-3.076, 5.327, -0.315], [-1.538, 2.664, -0.315], [0.0, 5.327, -0.315], [0.0, 0.0, -0.315], [1.538, 2.664, -0.315], [3.076, 5.327, -0.315], [-6.152, 3.552, 0.315], [3.076, 3.552, 0.315], [-3.076, 3.552, 0.315], [-1.538, 6.215, 0.315], [-1.538, 0.888, 0.315], [0.0, 3.552, 0.315], [1.538, 6.215, 0.315], [-6.152, 3.552, 2.203], [3.076, 3.552, 2.203], [-3.076, 3.552, 2.203], [-1.538, 6.215, 2.203], [-1.538, 0.888, 2.203], [0.0, 3.552, 2.203], [1.538, 6.215, 2.203], [0.0, 1.776, 2.826], [1.538, 4.44, 2.826], [-4.614, 4.44, 2.826], [4.614, 4.44, 2.826], [-3.076, 1.776, 2.826], [-1.538, 4.44, 2.826], [0.0, 7.103, 2.826], [-0.0, 1.776, 4.718], [1.536, 4.438, 4.719], [-4.611, 4.439, 4.718], [4.614, 4.441, 4.719], [-3.077, 1.774, 4.721], [-1.539, 4.438, 4.721], [0.0, 7.102, 4.719], [-6.15, 3.553, 5.349], [3.075, 3.552, 5.352], [-3.075, 3.548, 5.36], [-1.539, 6.216, 5.355], [-1.537, 0.889, 5.358], [-0.002, 3.549, 5.358], [1.536, 6.211, 5.358], [-6.146, 3.554, 7.225], [3.078, 3.552, 7.229], [-1.539, 6.216, 7.234], [-0.008, 3.546, 7.24], [-1.529, 0.895, 7.24], [1.53, 6.206, 7.241], [-3.079, 3.538, 7.244], [-3.083, 5.321, 7.848], [0.01, 0.009, 7.854], [-4.626, 2.655, 7.863], [3.088, 5.325, 7.86], [1.541, 2.668, 7.857], [-0.011, 5.314, 7.864], [-1.537, 2.662, 7.895], [-3.06, 5.286, 9.731], [3.087, 5.361, 9.742], [-7.626, 2.682, 9.742], [1.543, 2.68, 9.745], [-4.634, 2.601, 9.757], [-0.07, 5.328, 9.76], [-1.562, 2.684, 9.811], [1.513, 6.168, 10.364], [-1.57, 6.235, 10.368], [-3.124, 3.527, 10.396], [3.083, 3.556, 10.443], [-6.131, 3.587, 10.451], [-1.492, 0.89, 10.448], [0.008, 3.544, 10.466], [4.697, 4.382, 11.85], [1.388, 4.636, 11.974], [-4.551, 4.267, 11.999], [-0.064, 1.899, 12.177], [-2.967, 1.859, 12.4], [-0.14, 7.233, 12.715], [-1.43, 4.841, 13.565], [2.964, 3.575, 14.035], [5.348, 5.224, 14.401], [1.735, 6.212, 14.459], [-5.832, 3.748, 14.798], [-1.967, 2.404, 14.92], [0.541, 3.703, 15.385], [-3.17, 4.891, 15.79], [3.342, 5.035, 16.446], [-0.604, 6.365, 16.076], [-4.161, 2.36, 16.875], [-0.217, 1.067, 16.917], [2.259, 2.458, 17.439], [-1.378, 3.69, 17.528], [-2.582, 6.403, 18.248], [1.055, 5.108, 18.162], [-2.368, 1.154, 18.841], [-6.23, 2.436, 18.808], [-3.628, 3.838, 19.363], [0.267, 2.442, 19.523], [2.851, 3.853, 20.015], [-0.972, 5.084, 20.179], [1.618, 6.442, 20.759], [5.468, 5.116, 20.81], [-1.998, 2.46, 21.289], [-5.7, 3.751, 21.321], [-3.162, 5.303, 21.931], [0.85, 3.961, 22.04], [3.346, 5.23, 22.933], [-0.454, 6.559, 22.876]]}, "structure_relaxed_in_r2scan": {"lattice_angstrom": [[6.152, 5.327, 0.0], [-7.689, 2.664, 0.0], [0.225, 0.112, 38.225]], "species": ["Ag", "Ag", "Ag", "Ag", "Ag", "Ag", "Ag", "Ag", "Ag", "Sc", "Sc", "Si", "Si", "Si", "Si", "Si", "Si", "Si", "C", "C", "C", "C", "C", "C", "C", "Si", "Si", "Si", "Si", "Si", "Si", "Si", "C", "C", "C", "C", "C", "C", "C", "Si", "Si", "Si", "Si", "Si", "Si", "Si", "C", "C", "C", "C", "C", "C", "C", "Si", "Si", "Si", "Si", "Si", "Si", "Si", "C", "C", "C", "C", "C", "C", "C", "Si", "Si", "Si", "Si", "Si", "Si", "Si", "C", "C", "C", "C", "C", "C", "C", "Si", "Si", "Si", "Si", "Si", "Si", "Si", "C", "C", "C", "C", "C", "C", "C", "Si", "Si", "Si", "Si", "Si", "Si", "Si", "C", "C", "C", "C", "C", "C", "C", "Si", "Si", "Si", "Si", "Si", "Si", "Si", "C", "C", "C", "C", "C", "C", "C", "Si", "Si", "Si", "Si", "Si", "Si", "Si", "C", "C", "C", "C", "C", "C", "C", "Sc", "Sc", "Sc", "Sc", "Ag", "Ag", "Ag", "Ag", "Ag", "Ag", "Ag", "Ag", "Ag", "Ag", "Sc", "Sc", "Ag", "Ag", "Ag", "Ag", "Ag", "Ag", "Ag", "Ag", "Sc", "Sc", "Ag", "Ag", "Ag", "Ag", "Ag", "Ag", "Ag", "Ag", "Sc", "Sc"], "cartesian_positions_angstrom": [[-0.387, 1.259, -15.09], [-4.244, 2.416, -14.977], [-1.703, 3.834, -14.654], [2.221, 2.33, -14.478], [1.168, 6.191, -12.77], [-2.018, 1.328, -12.835], [-6.721, 3.134, -12.744], [-1.817, 5.949, -12.781], [3.123, 4.035, -12.592], [0.15, 3.432, -12.616], [-3.57, 3.728, -12.534], [-1.574, 2.612, -10.462], [0.023, 5.342, -10.434], [-3.045, 5.376, -10.402], [1.604, 2.598, -10.421], [0.021, 0.013, -10.393], [3.078, 5.315, -10.373], [-4.674, 2.607, -10.382], [0.005, 3.523, -9.877], [-3.09, 3.55, -9.832], [-1.534, 0.865, -9.754], [-1.504, 6.227, -9.753], [1.548, 6.186, -9.721], [3.09, 3.544, -9.719], [-6.15, 3.531, -9.691], [0.006, 3.538, -7.924], [-3.082, 3.547, -7.907], [-1.525, 6.216, -7.866], [-1.533, 0.877, -7.866], [1.541, 6.203, -7.849], [3.082, 3.545, -7.848], [-6.148, 3.541, -7.835], [-1.533, 4.426, -7.284], [-3.07, 1.775, -7.255], [1.532, 4.423, -7.251], [-0.001, 1.777, -7.252], [-4.604, 4.431, -7.24], [4.622, 4.433, -7.237], [0.006, 7.092, -7.224], [-0.001, 1.779, -5.353], [1.533, 4.431, -5.354], [-4.606, 4.434, -5.348], [4.617, 4.437, -5.347], [-3.073, 1.776, -5.355], [-1.535, 4.432, -5.367], [0.002, 7.098, -5.341], [-6.151, 3.551, -4.721], [3.076, 3.548, -4.722], [-3.07, 3.549, -4.722], [-1.537, 6.207, -4.722], [-1.536, 0.887, -4.722], [-0.002, 3.55, -4.721], [1.542, 6.21, -4.722], [-6.152, 3.552, -2.832], [3.076, 3.552, -2.832], [-3.076, 3.552, -2.832], [-1.538, 6.215, -2.832], [-1.538, 0.888, -2.832], [0.0, 3.552, -2.832], [1.538, 6.215, -2.832], [-4.614, 2.664, -2.209], [-3.076, 5.327, -2.209], [-1.538, 2.664, -2.209], [0.0, 5.327, -2.209], [0.0, 0.0, -2.209], [1.538, 2.664, -2.209], [3.076, 5.327, -2.209], [-4.614, 2.664, -0.315], [-3.076, 5.327, -0.315], [-1.538, 2.664, -0.315], [0.0, 5.327, -0.315], [0.0, 0.0, -0.315], [1.538, 2.664, -0.315], [3.076, 5.327, -0.315], [-6.152, 3.552, 0.315], [3.076, 3.552, 0.315], [-3.076, 3.552, 0.315], [-1.538, 6.215, 0.315], [-1.538, 0.888, 0.315], [0.0, 3.552, 0.315], [1.538, 6.215, 0.315], [-6.152, 3.552, 2.203], [3.076, 3.552, 2.203], [-3.076, 3.552, 2.203], [-1.538, 6.215, 2.203], [-1.538, 0.888, 2.203], [0.0, 3.552, 2.203], [1.538, 6.215, 2.203], [0.0, 1.776, 2.826], [1.538, 4.44, 2.826], [-4.614, 4.44, 2.826], [4.614, 4.44, 2.826], [-3.076, 1.776, 2.826], [-1.538, 4.44, 2.826], [0.0, 7.103, 2.826], [0.002, 1.777, 4.717], [1.538, 4.439, 4.719], [-4.609, 4.439, 4.718], [4.616, 4.442, 4.719], [-3.073, 1.775, 4.721], [-1.536, 4.438, 4.721], [0.004, 7.103, 4.719], [-6.148, 3.554, 5.347], [3.078, 3.553, 5.348], [-3.072, 3.548, 5.357], [-1.535, 6.216, 5.351], [-1.534, 0.891, 5.356], [0.001, 3.549, 5.355], [1.541, 6.213, 5.356], [-6.142, 3.557, 7.23], [3.082, 3.553, 7.23], [-1.533, 6.218, 7.236], [-0.003, 3.547, 7.244], [-1.523, 0.898, 7.245], [1.538, 6.209, 7.245], [-3.071, 3.54, 7.247], [-3.078, 5.325, 7.84], [0.016, 0.01, 7.854], [-4.621, 2.66, 7.86], [3.096, 5.324, 7.857], [1.548, 2.671, 7.861], [-0.004, 5.316, 7.859], [-1.53, 2.663, 7.899], [-3.05, 5.288, 9.719], [3.086, 5.359, 9.741], [-7.625, 2.684, 9.747], [1.542, 2.678, 9.753], [-4.621, 2.608, 9.756], [-0.057, 5.333, 9.754], [-1.547, 2.679, 9.823], [1.529, 6.178, 10.348], [-1.559, 6.235, 10.356], [-3.107, 3.536, 10.387], [3.092, 3.554, 10.44], [-6.13, 3.587, 10.451], [-1.489, 0.882, 10.443], [0.022, 3.546, 10.468], [4.7, 4.386, 11.829], [1.339, 4.704, 11.989], [-4.554, 4.224, 11.985], [-0.072, 1.934, 12.304], [-2.926, 1.887, 12.508], [-0.191, 7.206, 12.929], [-1.471, 4.728, 13.544], [2.904, 3.552, 13.984], [5.234, 5.189, 14.431], [1.797, 6.207, 14.524], [-5.901, 3.779, 14.887], [-1.961, 2.384, 15.035], [0.54, 3.723, 15.4], [-3.201, 4.917, 15.783], [3.293, 4.985, 16.524], [-0.583, 6.383, 16.008], [-4.166, 2.35, 16.921], [-0.25, 1.031, 16.939], [2.246, 2.426, 17.47], [-1.39, 3.718, 17.544], [-2.535, 6.387, 18.24], [1.01, 5.108, 18.169], [-2.36, 1.188, 18.849], [-6.239, 2.462, 18.818], [-3.622, 3.863, 19.377], [0.264, 2.46, 19.523], [2.857, 3.863, 19.985], [-0.971, 5.082, 20.208], [1.617, 6.459, 20.714], [5.464, 5.132, 20.805], [-1.995, 2.478, 21.31], [-5.702, 3.766, 21.338], [-3.187, 5.327, 21.925], [0.852, 3.971, 22.04], [3.301, 5.22, 22.918], [-0.434, 6.573, 22.855]]}}, {"contact_face": "(211)", "contact_strains_percent": [6.0, 4.2], "area_angstrom2": 41.0, "formula": "C40Ag18Sc6Si43", "electron_barrier_eV": 2.3, "hole_barrier_eV": 0.84, "interface_energy_J_per_m2": 1.61, "rough_electron_barrier_at_the_opposite_face_eV": 1.25, "k_mesh": [6, 4, 1], "largest_force_eV_per_angstrom": 0.111, "relaxation_settled": true, "thickest_mixed_layer_angstrom": 0.0, "contact_atoms": 24, "contact_atoms_over_3.6_angstrom_from_the_semiconductors": 14, "structure_from_the_learned_potential": {"lattice_angstrom": [[4.614, 2.664, 0.0], [-6.152, 5.327, 0.0], [-0.331, 0.319, 32.748]], "species": ["Ag", "Ag", "Sc", "Sc", "Ag", "Ag", "Ag", "Si", "Si", "Si", "Si", "Si", "C", "C", "C", "C", "C", "Si", "Si", "Si", "Si", "Si", "C", "C", "C", "C", "C", "Si", "Si", "Si", "Si", "Si", "C", "C", "C", "C", "C", "Si", "Si", "Si", "Si", "Si", "C", "C", "C", "C", "C", "Si", "Si", "Si", "Si", "Si", "C", "C", "C", "C", "C", "Si", "Si", "Si", "Si", "Si", "C", "C", "C", "C", "C", "Si", "Si", "Si", "Si", "Si", "C", "C", "C", "C", "C", "Si", "Si", "Si", "Si", "Si", "C", "C", "C", "C", "C", "Si", "Si", "Si", "Sc", "Ag", "Ag", "Ag", "Sc", "Ag", "Ag", "Ag", "Ag", "Sc", "Ag", "Ag", "Ag", "Ag", "Sc", "Ag", "Ag"], "cartesian_positions_angstrom": [[2.282, 2.137, -14.739], [-4.101, 4.562, -14.581], [0.095, 3.657, -13.172], [-1.679, 6.374, -12.67], [3.11, 3.765, -12.682], [1.299, 0.995, -12.495], [-2.845, 3.543, -12.466], [0.022, 5.319, -10.492], [1.574, 2.645, -10.414], [-3.104, 5.305, -10.387], [0.008, 0.06, -10.367], [-1.55, 2.661, -10.385], [-1.534, 6.224, -9.856], [0.013, 3.545, -9.836], [-3.088, 3.54, -9.732], [3.072, 3.562, -9.733], [-4.6, 6.223, -9.704], [-1.535, 6.22, -7.906], [0.005, 3.554, -7.897], [-3.082, 3.548, -7.856], [-4.61, 6.221, -7.835], [3.074, 3.556, -7.848], [-1.534, 4.445, -7.282], [-4.621, 4.437, -7.255], [-3.063, 7.103, -7.254], [-0.002, 1.788, -7.252], [1.531, 4.437, -7.252], [-0.001, 1.783, -5.349], [-4.618, 4.439, -5.352], [-3.069, 7.103, -5.351], [1.534, 4.439, -5.351], [-1.536, 4.444, -5.363], [1.538, 0.89, -4.729], [-3.075, 3.554, -4.732], [-1.537, 6.214, -4.724], [3.075, 3.552, -4.727], [-0.003, 3.556, -4.725], [1.538, 0.888, -2.832], [-3.076, 3.552, -2.832], [-1.538, 6.215, -2.832], [3.076, 3.552, -2.832], [0.0, 3.552, -2.832], [-3.076, 5.327, -2.209], [-1.538, 2.664, -2.209], [0.0, 5.327, -2.209], [0.0, 0.0, -2.209], [1.538, 2.664, -2.209], [-3.076, 5.327, -0.315], [-1.538, 2.664, -0.315], [0.0, 5.327, -0.315], [0.0, 0.0, -0.315], [1.538, 2.664, -0.315], [1.538, 0.888, 0.315], [-3.076, 3.552, 0.315], [-1.538, 6.215, 0.315], [3.076, 3.552, 0.315], [0.0, 3.552, 0.315], [1.538, 0.888, 2.203], [-3.076, 3.552, 2.203], [-1.538, 6.215, 2.203], [3.076, 3.552, 2.203], [0.0, 3.552, 2.203], [0.0, 1.776, 2.826], [-4.614, 4.44, 2.826], [-3.076, 7.103, 2.826], [1.538, 4.44, 2.826], [-1.538, 4.44, 2.826], [-0.001, 1.778, 4.721], [-4.615, 4.429, 4.731], [-3.07, 7.096, 4.728], [1.535, 4.443, 4.722], [-1.54, 4.446, 4.732], [1.534, 0.882, 5.339], [-3.07, 3.548, 5.357], [-1.538, 6.218, 5.38], [3.073, 3.55, 5.343], [-0.001, 3.553, 5.342], [3.063, 3.546, 7.228], [-4.6, 6.199, 7.228], [0.004, 3.582, 7.242], [-3.091, 3.553, 7.275], [-1.535, 6.19, 7.322], [1.53, 2.647, 7.826], [0.014, 5.332, 7.864], [4.598, 2.672, 7.865], [-1.528, 2.657, 7.844], [-3.086, 5.324, 7.873], [-0.081, 0.386, 9.729], [1.28, 2.462, 9.701], [-1.238, 2.504, 9.713], [-3.448, 5.179, 10.006], [0.273, 4.97, 10.092], [-1.44, 6.746, 11.586], [-1.578, 3.82, 11.844], [2.57, 3.492, 11.887], [-3.965, 5.936, 12.795], [0.634, 5.548, 12.954], [0.227, 2.709, 13.724], [-1.741, 7.894, 14.135], [-1.86, 4.841, 14.443], [2.363, 4.497, 14.879], [2.177, 1.506, 15.46], [0.27, 6.569, 15.591], [0.02, 3.771, 16.46], [4.261, 3.538, 16.895], [-1.905, 5.768, 17.29], [2.142, 5.503, 17.594]]}, "structure_relaxed_in_r2scan": {"lattice_angstrom": [[4.614, 2.664, 0.0], [-6.152, 5.327, 0.0], [-0.367, 0.41, 32.706]], "species": ["Ag", "Ag", "Sc", "Sc", "Ag", "Ag", "Ag", "Si", "Si", "Si", "Si", "Si", "C", "C", "C", "C", "C", "Si", "Si", "Si", "Si", "Si", "C", "C", "C", "C", "C", "Si", "Si", "Si", "Si", "Si", "C", "C", "C", "C", "C", "Si", "Si", "Si", "Si", "Si", "C", "C", "C", "C", "C", "Si", "Si", "Si", "Si", "Si", "C", "C", "C", "C", "C", "Si", "Si", "Si", "Si", "Si", "C", "C", "C", "C", "C", "Si", "Si", "Si", "Si", "Si", "C", "C", "C", "C", "C", "Si", "Si", "Si", "Si", "Si", "C", "C", "C", "C", "C", "Si", "Si", "Si", "Sc", "Ag", "Ag", "Ag", "Sc", "Ag", "Ag", "Ag", "Ag", "Sc", "Ag", "Ag", "Ag", "Ag", "Sc", "Ag", "Ag"], "cartesian_positions_angstrom": [[2.306, 2.104, -14.738], [-4.084, 4.539, -14.564], [0.151, 3.637, -13.175], [-1.652, 6.356, -12.634], [3.206, 3.714, -12.692], [1.389, 0.97, -12.491], [-2.726, 3.517, -12.518], [0.013, 5.308, -10.497], [1.557, 2.662, -10.423], [-3.126, 5.302, -10.418], [-0.015, 0.075, -10.38], [-1.56, 2.68, -10.405], [-1.553, 6.23, -9.87], [-0.001, 3.548, -9.805], [-3.104, 3.545, -9.731], [3.058, 3.576, -9.726], [-4.617, 6.229, -9.707], [-1.546, 6.223, -7.916], [-0.002, 3.555, -7.891], [-3.093, 3.551, -7.861], [-4.62, 6.223, -7.842], [3.066, 3.563, -7.85], [-1.543, 4.449, -7.277], [-4.632, 4.44, -7.253], [-3.072, 7.106, -7.252], [-0.008, 1.788, -7.24], [1.525, 4.442, -7.24], [-0.005, 1.784, -5.348], [-4.623, 4.439, -5.354], [-3.073, 7.104, -5.352], [1.53, 4.441, -5.349], [-1.54, 4.446, -5.363], [1.536, 0.89, -4.728], [-3.078, 3.556, -4.73], [-1.541, 6.216, -4.723], [3.072, 3.553, -4.724], [-0.006, 3.557, -4.723], [1.538, 0.888, -2.832], [-3.076, 3.552, -2.832], [-1.538, 6.215, -2.832], [3.076, 3.552, -2.832], [0.0, 3.552, -2.832], [-3.076, 5.327, -2.209], [-1.538, 2.664, -2.209], [0.0, 5.327, -2.209], [0.0, 0.0, -2.209], [1.538, 2.664, -2.209], [-3.076, 5.327, -0.315], [-1.538, 2.664, -0.315], [0.0, 5.327, -0.315], [0.0, 0.0, -0.315], [1.538, 2.664, -0.315], [1.538, 0.888, 0.315], [-3.076, 3.552, 0.315], [-1.538, 6.215, 0.315], [3.076, 3.552, 0.315], [0.0, 3.552, 0.315], [1.538, 0.888, 2.203], [-3.076, 3.552, 2.203], [-1.538, 6.215, 2.203], [3.076, 3.552, 2.203], [0.0, 3.552, 2.203], [0.0, 1.776, 2.826], [-4.614, 4.44, 2.826], [-3.076, 7.103, 2.826], [1.538, 4.44, 2.826], [-1.538, 4.44, 2.826], [-0.001, 1.776, 4.722], [-4.616, 4.43, 4.734], [-3.072, 7.095, 4.728], [1.535, 4.448, 4.721], [-1.542, 4.448, 4.733], [1.534, 0.882, 5.341], [-3.069, 3.552, 5.361], [-1.539, 6.218, 5.386], [3.069, 3.55, 5.336], [-0.001, 3.555, 5.339], [3.059, 3.548, 7.214], [-4.6, 6.199, 7.227], [0.007, 3.578, 7.23], [-3.09, 3.561, 7.278], [-1.544, 6.194, 7.33], [1.532, 2.65, 7.823], [0.016, 5.329, 7.863], [4.59, 2.682, 7.86], [-1.523, 2.657, 7.841], [-3.092, 5.326, 7.898], [-0.085, 0.406, 9.714], [1.309, 2.453, 9.696], [-1.238, 2.511, 9.695], [-3.507, 5.111, 10.029], [0.33, 4.942, 10.076], [-1.466, 6.71, 11.542], [-1.535, 3.824, 11.829], [2.609, 3.511, 11.857], [-3.967, 5.957, 12.786], [0.629, 5.585, 12.927], [0.228, 2.684, 13.741], [-1.735, 7.873, 14.086], [-1.854, 4.858, 14.41], [2.346, 4.505, 14.836], [2.219, 1.492, 15.454], [0.266, 6.573, 15.583], [0.007, 3.782, 16.409], [4.252, 3.525, 16.816], [-1.897, 5.755, 17.336], [2.151, 5.51, 17.572]]}}], "notes_on_the_results": {"notes": ["the search could add or remove atoms at the chemical potentials given, as if from a reservoir, and the interface energy includes what that gained; had the two crystals been their only source, with pure elements left over, the same cells would give 1.76 J/m², or less if those elements reacted in turn"]}, "run_times": ["structure search with the learned potential PET-MAD, 3 runs (107 to 173 atoms): 335 to 776 s each on 16 vCPUs (AMD EPYC, Intel Xeon).", "r²SCAN relaxation in our DFT code, 3 runs (107 to 173 atoms): 72 to 208 s each on 16 vCPUs (AMD EPYC, Intel Xeon).", "r²SCAN single point in our DFT code (120 atoms): 522 s on 16 vCPUs (Intel Xeon).", "r²SCAN single point in our DFT code, 2 runs (107 to 173 atoms): 99 to 181 s each on 16 vCPUs (AMD EPYC)."]}